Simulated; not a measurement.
{"material": "amorphous Zr₅₈Si₄₂ oxide", "family": "amorphous high-κ oxides", "design": {"base": "Zr", "second": "Si", "second_percent": 42, "third": null, "third_percent": 0, "fourth": null, "fourth_percent": 0, "nitrogen": 0}, "nominal_atomic_percent": {"O": 66.67, "Si": 14.0, "Zr": 19.33}, "method": "One cell of this glass, which learned potentials quenched from the melt and DFT then relaxed. One cell's values scatter about the glass's. Springs kept the hot anions from pairing. So fast a quench leaves more disorder than a real glass has, and the composition may really crystallise or unmix. VASP then calculated the cells in r²SCAN+rVV10 at one k-point, without spin. A cell counts as relaxed if no force is over 0.15 eV/Å. A learned potential proposes how the ions follow a strain or a field, and directions in which it slides are pinned. That can leave one cell's modulus a fifth too high. The moduli are Voigt's averages, an upper bound. Neighbours are counted within 1.32 times the cation's usual distance to its three nearest anions, and their means are over the cations. The mean bond length averages each kind of bond's median. The formation energy is from the elements' crystals and molecules, whose runs had their own cutoff and k-meshes, with no correction. The electrons' responses are plain r²SCAN's. The spectrum is of independent electrons on a finer mesh, with the empty bands raised by HSE06's shift. Tauc's line is fitted where α is 30,000 to 200,000 per cm, and no gap is given where it ends well below the cells' lowest transitions. The index is at 633 nm, from ε∞ in a finite field, with that spectrum's dispersion.", "check_against_measurements": {"summary": "Against measurements on dense films and bulk glasses of oxides and oxynitrides, this method's mean error, and its root-mean-square error in a change, were: density 1% low and 5% (45 cases); Young's modulus 18% low and 21% (29 cases); index 1% high and 3% (34 cases); dielectric constant κ 3% low and 37% (76 cases); Tauc gap 13% low and 23% (31 cases, and 1 with no value). Over amorphous materials of all sorts, they were 1% high and 2% for 50 bond lengths, and 1% high and 13% for 53 coordination numbers. No formation energy or thermal conductivity was compared.", "properties": {"density": {"bar": "met", "least_change_taken_as_resolved": "12%"}, "Young's modulus": {"bar": "missed, with an error in a change of 21% (23% among films), against a bar of 11% and 64% for predicting no change", "least_change_taken_as_resolved": "26%"}, "refractive index": {"bar": "missed, with an error in a change of 4.1% among films, against a bar of 3.5% and 19% for predicting no change", "least_change_taken_as_resolved": "7%"}, "dielectric constant κ": {"bar": "missed, with an error in a change of 37% (45% among films), against a bar of 15% and 90% for predicting no change", "least_change_taken_as_resolved": "57%"}, "Tauc gap": {"bar": "missed, with an error in a change of 23%, against a bar of 9% and 39% for predicting no change", "least_change_taken_as_resolved": "26%"}, "mean bond length": {"bar": "missed, with an error in a change of 2.7% among films, against a bar of 2% and 22% for predicting no change", "least_change_taken_as_resolved": "4%"}, "mean coordination number": {"bar": "missed, with an error in a change of 13% (15% among films), against a bar of 10% and 69% for predicting no change", "least_change_taken_as_resolved": "17%"}}}, "known_limit": "In the comparison with measurements, five of nine films with much La or Zr had a calculated κ of 1.6 to 1.8 times the measured one, though two of LaLuO₃ had a third too little. So a rise in κ that comes from adding either may not be real.", "atoms_in_the_cell": {"O": 68, "Si": 14, "Zr": 20}, "density_g_per_cm3": 4.115, "youngs_modulus_gpa": 122.832, "mean_coordination": 5.324, "mean_bond_length_angstrom": 1.981, "formation_energy_ev_per_atom": -3.349, "bulk_modulus_gpa": 94.111, "shear_modulus_gpa": 47.889, "failures": [], "structure_from_the_learned_potential": {"cubic_cell_side_angstrom": 11.028, "positions_angstrom": {"O": [[3.26, 2.74, 0.687], [3.428, 4.258, 3.323], [4.375, 0.38, 1.449], [2.162, 5.825, 1.584], [4.936, 2.433, 4.696], [9.41, 10.744, 2.928], [10.305, 0.745, 5.523], [7.191, 9.801, 1.856], [1.839, 8.377, 10.706], [0.012, 3.728, 9.177], [6.599, 7.381, 0.101], [5.637, 5.072, 4.612], [2.585, 2.778, 8.097], [10.446, 8.759, 4.407], [7.278, 3.837, 2.14], [4.252, 10.779, 4.435], [2.325, 9.322, 2.607], [2.986, 9.334, 8.158], [2.443, 4.663, 10.262], [8.822, 2.016, 1.22], [4.478, 8.982, 0.229], [1.04, 0.698, 7.86], [9.763, 6.1, 5.176], [7.053, 1.259, 3.094], [1.556, 7.327, 5.077], [0.742, 4.464, 4.615], [7.413, 1.671, 6.109], [5.306, 5.86, 1.898], [4.177, 6.445, 10.548], [5.139, 8.715, 3.253], [4.329, 4.722, 8.514], [0.479, 5.453, 7.141], [7.705, 6.434, 2.523], [6.678, 10.464, 4.858], [5.518, 4.158, 0.098], [9.226, 5.277, 8.235], [9.286, 1.184, 8.169], [8.677, 9.965, 6.428], [0.643, 10.402, 0.968], [4.586, 8.331, 6.205], [3.683, 6.863, 3.879], [5.203, 8.123, 8.872], [10.91, 9.896, 9.388], [3.525, 0.653, 6.841], [0.229, 8.716, 7.039], [9.285, 4.939, 0.357], [0.165, 6.395, 9.678], [1.553, 9.856, 5.013], [7.459, 7.144, 7.482], [1.662, 2.133, 5.723], [2.729, 0.686, 10.541], [5.153, 2.588, 7.529], [3.563, 4.225, 5.984], [2.549, 6.662, 8.391], [9.575, 8.464, 1.895], [7.011, 5.395, 9.608], [9.172, 10.496, 0.226], [5.689, 10.175, 7.37], [10.935, 6.203, 2.589], [7.081, 4.347, 7.393], [5.241, 1.73, 10.212], [7.994, 2.884, 9.442], [10.005, 3.555, 6.135], [0.876, 1.139, 3.155], [10.971, 1.353, 10.471], [9.121, 2.428, 3.781], [7.46, 7.769, 4.663], [0.498, 3.594, 0.688]], "Si": [[2.175, 1.444, 7.059], [4.474, 3.963, 4.606], [3.319, 5.715, 9.376], [0.622, 8.577, 5.479], [3.887, 3.578, 7.408], [4.512, 9.047, 7.707], [10.723, 4.995, 5.782], [10.8, 5.241, 8.59], [10.683, 10.769, 10.753], [4.079, 1.381, 0.207], [8.767, 9.846, 1.668], [5.217, 7.793, 10.472], [8.004, 2.492, 2.546], [7.646, 5.702, 8.145]], "Zr": [[8.517, 2.803, 7.304], [8.412, 0.501, 4.684], [0.246, 5.596, 0.691], [10.335, 10.778, 7.461], [1.632, 2.631, 10.256], [3.448, 8.871, 4.479], [3.856, 4.718, 1.193], [1.412, 8.275, 8.816], [5.693, 10.631, 2.876], [0.144, 2.34, 4.516], [1.966, 5.874, 3.613], [0.484, 10.277, 3.104], [9.262, 7.181, 3.508], [7.099, 8.801, 6.341], [9.551, 2.976, 10.763], [7.097, 5.484, 0.772], [5.883, 6.773, 3.6], [6.06, 3.421, 9.337], [5.279, 0.866, 5.936], [2.74, 9.799, 0.685]]}}, "structure_relaxed_by_dft": {"cubic_cell_side_angstrom": 11.008, "positions_angstrom": {"O": [[3.249, 2.731, 0.655], [3.43, 4.248, 3.299], [4.352, 0.378, 1.45], [2.164, 5.825, 1.574], [4.928, 2.425, 4.679], [9.382, 10.727, 2.921], [10.309, 0.727, 5.507], [7.17, 9.777, 1.837], [1.816, 8.313, 10.724], [0.007, 3.708, 9.138], [6.612, 7.379, 0.107], [5.649, 5.059, 4.592], [2.592, 2.786, 8.082], [10.406, 8.753, 4.418], [7.263, 3.842, 2.158], [4.241, 10.765, 4.423], [2.307, 9.277, 2.618], [2.975, 9.335, 8.196], [2.44, 4.665, 10.233], [8.799, 2.007, 1.228], [4.472, 8.966, 0.24], [1.031, 0.731, 7.881], [9.736, 6.086, 5.178], [7.03, 1.258, 3.102], [1.526, 7.295, 5.069], [0.747, 4.456, 4.597], [7.403, 1.657, 6.102], [5.293, 5.857, 1.881], [4.188, 6.431, 10.521], [5.12, 8.698, 3.244], [4.337, 4.716, 8.491], [0.492, 5.438, 7.123], [7.7, 6.429, 2.51], [6.664, 10.43, 4.847], [5.52, 4.129, 0.103], [9.203, 5.256, 8.202], [9.282, 1.2, 8.162], [8.66, 9.96, 6.428], [0.64, 10.378, 0.978], [4.563, 8.337, 6.216], [3.683, 6.853, 3.891], [5.21, 8.119, 8.86], [10.908, 9.884, 9.381], [3.512, 0.637, 6.829], [0.214, 8.69, 7.046], [9.266, 4.935, 0.347], [0.158, 6.383, 9.645], [1.545, 9.831, 5.033], [7.444, 7.136, 7.46], [1.669, 2.143, 5.718], [2.712, 0.661, 10.51], [5.144, 2.575, 7.496], [3.563, 4.235, 5.959], [2.559, 6.663, 8.354], [9.579, 8.455, 1.891], [6.984, 5.389, 9.582], [9.151, 10.481, 0.218], [5.68, 10.18, 7.377], [10.919, 6.191, 2.594], [7.053, 4.335, 7.365], [5.232, 1.7, 10.181], [7.978, 2.883, 9.425], [9.993, 3.541, 6.115], [0.876, 1.128, 3.14], [10.95, 1.356, 10.46], [9.108, 2.421, 3.786], [7.443, 7.765, 4.648], [0.497, 3.605, 0.661]], "Si": [[2.174, 1.444, 7.056], [4.475, 3.958, 4.582], [3.321, 5.711, 9.345], [0.606, 8.548, 5.486], [3.889, 3.584, 7.381], [4.497, 9.054, 7.718], [10.711, 4.982, 5.767], [10.777, 5.223, 8.562], [10.667, 10.756, 10.742], [4.061, 1.361, 0.195], [8.745, 9.827, 1.657], [5.224, 7.783, 10.46], [7.985, 2.493, 2.557], [7.62, 5.69, 8.119]], "Zr": [[8.501, 2.813, 7.284], [8.402, 0.488, 4.683], [0.255, 5.613, 0.684], [10.316, 10.765, 7.456], [1.628, 2.619, 10.204], [3.436, 8.861, 4.479], [3.852, 4.709, 1.167], [1.398, 8.252, 8.824], [5.678, 10.613, 2.864], [0.159, 2.336, 4.501], [1.97, 5.863, 3.602], [0.472, 10.246, 3.114], [9.249, 7.165, 3.505], [7.075, 8.795, 6.328], [9.536, 2.969, 10.755], [7.098, 5.474, 0.761], [5.877, 6.766, 3.581], [6.046, 3.391, 9.319], [5.274, 0.87, 5.932], [2.725, 9.76, 0.696]]}}, "run_times": ["melt and quench on the learned potential PET-MAD-S 1.6 (with VASP's single points, to correct its pressure), 6 runs (99 to 102 atoms): 4,792 to 7,466 s each on 4 vCPUs (AMD EPYC).", "r²SCAN+rVV10 relaxation in VASP, 6 runs (99 to 102 atoms): 285 to 832 s each on 16 vCPUs (AMD EPYC, Intel Xeon).", "r²SCAN response to a field in VASP, 4 runs (99 to 102 atoms): 1,248 to 2,572 s each on 16 vCPUs (AMD EPYC).", "r²SCAN+rVV10 force constants in VASP, 4 runs (99 to 102 atoms): 447 to 760 s each on 16 vCPUs (AMD EPYC, Intel Xeon).", "r²SCAN+rVV10 elastic constants in VASP, 6 runs (99 to 102 atoms): 599 to 1,340 s each on 16 vCPUs (AMD EPYC, Intel Xeon).", "HSE06 levels in VASP, 4 runs (99 to 102 atoms): 155 to 342 s each on 16 vCPUs (AMD EPYC).", "r²SCAN optical spectrum in VASP, 4 runs (99 to 102 atoms): 582 to 1,940 s each on 16 vCPUs (AMD EPYC)."]}